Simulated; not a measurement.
{"formula": "LaIrPtGe2", "space_group": "P4/nmm", "property": "Mössbauer parameters", "of": {"nucleus": "193Ir"}, "method": {"name": "r²SCAN", "program": "dft", "known_error": "These runs use's own PAW data, which differ from the ground state's."}, "notes": ["Spin–orbit coupling is left out, which can move the gradients at and beside Ir and Pt. In our tests it moved some heavy elements' by next to nothing, and Bi's in Bi₂Se₃ by over half."], "structure": {"origin_choice": 2, "cell": {"a": 4.295, "c": 10.291}, "sites": [["La", "2c", 0.25, 0.25, 0.2532], ["Ir", "2a", 0.75, 0.25, 0], ["Pt", "2c", 0.25, 0.25, 0.6293], ["Ge", "2b", 0.75, 0.25, 0.5], ["Ge", "2c", 0.25, 0.25, 0.8739]], "relaxed_in": "r²SCAN", "starting_structure": "a calculated one from the Open Quantum Materials Database"}, "values": {"sites": {"Ir": {"isomer_shift_mm_per_s": -0.58, "quadrupole_splitting_mm_per_s": -0.33, "Vzz_1e21_V_per_m2": -2.13, "asymmetry": 0, "Vzz_axis": "along c"}}}, "ground_state": {"method": "r²SCAN", "program": "dft", "energy_above_hull_meV_per_atom": 0, "magnetic_order": "none"}, "notes_on_the_results": {"notes": ["The parameters are for atoms at rest. Velocities are for the γ ray of 73 keV. The splitting has the sign of eQVzz, for the ground level's tabulated quadrupole moment Q of +751 mb (Stone, IAEA, INDC(NDS)-0833, 2021).", "At Ir, a coarser mesh of k-points changes the quadrupole splitting by 0.03 mm/s.", "By Löwdin's projections in the DFT code, Ir's d orbitals hold 8.07 electrons, and dxy + dx²−y² − (dxz + dyz)/2 − dz² is −0.21, with z along the axis of Vzz. These counts move charge from anions to cations, so they compare only between sites with like neighbours, and to about 0.03 electron. A positive imbalance makes Vzz more positive, but uneven p orbitals, which aren't counted, often outweigh it.", "The isomer shift is against Ir metal, from the density at the nucleus by a straight line that is fitted to the measured shifts of 7 sites. So few sites make the known error itself unsure, and five of them are complex ions, which we calculated in salts of our own choice."]}, "run_times": {"this_property": ["r²SCAN single point with electric field gradients (10 atoms, 2,048 k-points): 86 s on 4 vCPUs (Intel Xeon).", "r²SCAN single point with electric field gradients on a coarser k-mesh as a check (10 atoms, 968 k-points): 47 s on 4 vCPUs (Intel Xeon).", "r²SCAN single point (10 atoms, 486 k-points): 27 s on 4 vCPUs (AMD EPYC).", "Together these used 11 vCPU-minutes."]}}